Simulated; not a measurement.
{"formula": "CrCoP2", "space_group": "P2_1/m", "property": "Bader charges", "method": {"name": "r²SCAN, with Bader's analysis of the density", "program": "our DFT code", "known_error": "In our tests on over 100 crystals, our DFT code's and VASP's mean charges of an element differed by 0.01 e in the median, and by about 0.3 e at most, in perchlorates, where our DFT code's match a calculation with all the electrons."}, "notes": ["A Bader charge is not an oxidation state: in a salt it's usually smaller, and in an alloy it also counts how the atoms share the space.", "Our own script averages the atoms' charges, and gives any maximum of the density on a bond between two like atoms of a non-metal or metalloid to those atoms.", "Electrons between the atoms, as in an electride, count as an atom's unless the density has a maximum there.", "The remaining notes are on the crystal's structure and ground state.", "r²SCAN puts the magnetic metals Cr, Fe and Co too low in energy beside many of their compounds, so one that has been made can seem unstable, most of all where that element is among its competing phases.", "r²SCAN can give a metal moments that are too large, or that the real one lacks, and can choose the wrong order."], "caution": "The crystal's structure or ground state is in some doubt; see the notes after the results.", "values": {"mean_charges_e": {"Cr": 1.03, "Co": 0.22, "P": -0.62}, "mean_basin_volumes_Å3": {"Cr": 9.8, "Co": 9.8, "P": 16.1}}, "structure": {"cell": {"a": 5.099, "b": 3.435, "c": 5.904, "beta": 89.89}, "sites": [["Cr", "2e", 0.002, 0.25, 0.219], ["Co", "2e", 0.5046, 0.25, 0.2636], ["P", "2e", 0.2489, 0.25, 0.5827], ["P", "2e", 0.6944, 0.25, 0.9144]], "relaxed_in": "r²SCAN", "starting_structure": "a calculated one from the Open Quantum Materials Database"}, "ground_state": {"method": "r²SCAN", "program": "our DFT code", "energy_above_hull_meV_per_atom": 58, "magnetic_order": "antiferromagnetic"}, "notes_on_the_results": {"notes": ["The remaining notes are on the crystal's structure and ground state.", "Another structure of this formula, one built by analogy with a form of MnCoP₂, in space group Pmc2_1, lies 25 meV per atom below the crystal."]}, "run_times": {"this_property": ["Our DFT code, r²SCAN single point with Bader charges (16 atoms, 420 k-points, spin-polarised): 55 s on 16 vCPUs (Intel Xeon)."]}}